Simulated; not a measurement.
{"step": "TiI4* + Si* → TiI3* + SiI*", "face": "C54-TiSi₂(111)", "about": "Part of a network of reactions for the thermal atomic layer deposition of TiSi2 on itself. The slab was cut from the crystal at rev-vdW-DF2's lattice (a = 4.805, b = 8.267, c = 8.541 Å), and is 6.9 Å thick, with its lowest 42% of atoms held and Si outermost. In rev-vdW-DF2 it had the lowest surface energy of 26 endings of 9 low-index faces that aren't polar, each in its smallest cell, at chemical potentials midway between those of the film's equilibria with its two neighbouring solids. In rev-vdW-DF2's tests of this slab with Cl, CO and an adatom, a finer k-mesh than the energies' moved an energy of adsorption by up to 0.01 eV (1.1%), a wider cell (where the site was the same) by 0.006 eV (0.5%), and more held layers by 0.04 eV (3.5%), where the percentages are of those energies' mean size. The film is taken to be this form of the crystal, though it may grow in another, or be amorphous.", "method": "Plane-wave PAW DFT in our DFT code. rev-vdW-DF2 made the structures and vibrations, from starts that learned potentials proposed, and r²SCAN+rVV10, optB88-vdW and RPBE are single points on those structures. optB88-vdW is close kin to rev-vdW-DF2, so their agreement shows little, and RPBE has no dispersion, so it binds large fragments too weakly. A star marks what is adsorbed. Each fragment is alone in its cell on a clean face, where a film that grows is crowded and rough. Energies are electronic, with no zero-point energy unless they say so. The slab is Ti24Si48, with its lowest 30 atoms held, in a cell of 1.36 nm² by 25 Å, with a dipole correction. Its k-mesh is 2×2 shifted for structures and 3×3 for energies, which are extrapolated from a Gaussian smearing of 0.2 eV. Each energy had a search for lower electronic states. rev-vdW-DF2's also tested for a magnet, and the other methods have spin only where it found one. Wavenumbers are with the slab held still, so by the reduced mass the stretch of a bond to one of its atoms is too low, by up to about half where that atom is much the lighter. Reactants and products are each at their lowest found, and apart, from runs that aren't among those timed here. For a metal complex that any cycle doses, a whole silane, H2, O2, O3 and N2O, that is only among the forms in which it lands from the gas. Atoms count as bonded within 1.22 times the sum of their covalent radii plus 0.1 Å, and hollows of different stacking aren't told apart.", "search": "The learned potential PET-MAD began 18 scans and 40 guesses with the bonds half made, and refined the lowest, which it also tried at 24 other places. Another learned potential climbed from 32 copies of the lowest tops. DFT tried 4 of the lowest paths, and a lower one may exist. Moves between sites and conformers are taken to be faster than the step. One calculator jumped between all these structures, which is the likely cause of any warning on its trajectory's energy.", "known_errors": ["Against 15 barriers of small molecules on Ru, Rh, Ir and NiAl, derived from measurements (three are those of functionals that match molecular beams, one of them RPBE), the mean absolute error was 0.41 eV (46% of the mean size) in rev-vdW-DF2, 0.50 (55%) in r²SCAN+rVV10, 0.35 (39%) in optB88-vdW and 0.16 (18%) in RPBE. On average rev-vdW-DF2 put the 7 from the gas 0.56 eV (77%) too low, the 5 splittings on the surface 0.29 eV (31%) too low and the 3 recombinations 0.28 eV (22%) too high. In rev-vdW-DF2, 29 differences between them of over 0.2 eV (0.87 on average) were 58% off, and 86% had the right sign. So rev-vdW-DF2 missed our pass mark (0.2 eV and 25%, with differences under 50% off and 85% right in sign). RPBE met it. Trends between faces are barely tested. No measured case had a halogen, a precursor or a large ligand, or was on Mo or a silicide.", "In all 26 whole reactions that were checked against tabulated enthalpies (of metal halides, carbonyls and RuO₄), all four methods put the way from the gaseous precursor to the film too far uphill, by a mean 1.6 to 1.9 eV a molecule (47% to 57% of the mean size). Their spread doesn't show this error, and how it's shared among the steps is unknown.", "A random 162 steps were searched again on PET-MAD alone, about three times as hard and from another seed. In rev-vdW-DF2 its top was over 0.1 eV lower (about 14% of a typical barrier) in 24, and that much higher in 11. Only 10 of the lower ones were converged saddles that lead to the products, and those were at most 0.5 eV lower.", "As a test of the program alone, VASP made r²SCAN+rVV10 single points on the same structures for 1099 steps of smaller fragments without spin. Its barriers differed from our DFT code's by a mean 0.004 eV (0.6% of their mean size), and by at most 0.03."], "outcome": "The top is a saddle that was converged on DFT's forces, with a negative curvature along its mode. DFT relaxations from its two sides gave the structures before and after it. Those could stop at 0.05 eV/Å, so either may be a shelf and no true minimum.", "top_above_the_reactants_eV": {"rev-vdW-DF2": 0.11, "r²SCAN+rVV10": 0.19, "optB88-vdW": 0.24, "RPBE": 0.35, "range": "0.24 eV, 108% of their mean size (0.13 eV without RPBE)"}, "reaction_energy_eV": {"rev-vdW-DF2": -0.5, "r²SCAN+rVV10": -0.54, "optB88-vdW": -0.36, "RPBE": -0.43, "range": "0.18 eV, 39% of their mean size (0.18 eV without RPBE)", "signs": "agree"}, "rates": {"about": "By transition-state theory, at kT/h over the highest in free energy of the top and the two sides, with no tunnelling, diffusion or count of equivalent paths. Where two fragments meet, a constant is per site, and is to be multiplied by both coverages. The adsorbate's atoms vibrate harmonically on a rigid slab, with imaginary modes and those under 50 cm⁻¹ raised to that, which understates the entropy of what is loosely bound.", "°C": [200, 300, 400], "forward": {"rev-vdW-DF2_zero_point_change_to_the_top_eV": -0.01, "rev-vdW-DF2_prefactor_over_the_top_at_300_°C_per_s": "1.8e+12", "log10_rate_constant_per_s": {"rev-vdW-DF2": [11.2, 11.4, 11.5], "r²SCAN+rVV10": [10.3, 10.7, 10.9], "optB88-vdW": [9.7, 10.2, 10.5], "RPBE": [8.6, 9.2, 9.7], "range": [2.6, 2.2, 1.8], "range_without_RPBE": [1.5, 1.2, 1.0]}}, "backward": {"rev-vdW-DF2_zero_point_change_to_the_top_eV": 0.0, "rev-vdW-DF2_prefactor_over_the_top_at_300_°C_per_s": "5.9e+11", "log10_rate_constant_per_s": {"rev-vdW-DF2": [5.3, 6.5, 7.3], "r²SCAN+rVV10": [4.0, 5.4, 6.3], "optB88-vdW": [5.4, 6.5, 7.3], "RPBE": [3.5, 4.9, 6.0], "range": [1.9, 1.6, 1.3], "range_without_RPBE": [1.4, 1.1, 1.0]}}}, "in_rev-vdW-DF2": {"apart": {"TiI4*": "Ti to 2 Si; I to 1 Si and 1 Ti (×2); I to 1 Si", "Si*": "Si to 3 Si and 2 Ti", "TiI3*": "Ti to 4 Si and 2 Ti; I to 1 Ti (×2); I to 1 Si and 1 Ti", "SiI*": "Si to 3 Si and 2 Ti"}, "along_the_path": {"before": {"eV_against_the_top_on_the_structures_mesh": -0.07, "parting_Ti1–I5_Å": 2.91, "forming_I5–Si6_Å": 3.74, "bonded": "Ti to 2 Si and 2 Ti; I to 1 Si and 1 Ti (×3); Si to 3 Si and 2 Ti"}, "top": {"eV_against_the_top_on_the_structures_mesh": 0.0, "parting_Ti1–I5_Å": 3.43, "forming_I5–Si6_Å": 3.15, "bonded": "Ti to 3 Si and 3 Ti; I to 1 Si and 1 Ti (×3); I to 1 Si; Si to 3 Si and 2 Ti"}, "after": {"eV_against_the_top_on_the_structures_mesh": -0.7, "parting_Ti1–I5_Å": 5.76, "forming_I5–Si6_Å": 2.52, "bonded": "Ti to 3 Si and 3 Ti; I to 1 Si and 1 Ti; I to 1 Ti (×2); Si to 3 Si and 1 Ti"}}, "at_the_top": {"bonds_to_the_slab_Å": {"Ti1–Si(s)": [2.58, 2.91, 3.15], "Ti1–Ti(s)": [2.75, 3.3, 3.39], "I2–Si(s)": [2.79], "I2–Ti(s)": [3.18], "I3–Si(s)": [2.89], "I3–Ti(s)": [3.0], "I4–Si(s)": [2.91], "I4–Ti(s)": [3.04], "I5–Si(s)": [2.95], "Si6–Si(s)": [2.33, 2.34, 2.5], "Si6–Ti(s)": [2.73, 2.92]}, "own_bonds_Å": {"Ti1–I2": 2.97, "Ti1–I3": 2.8, "Ti1–I4": 2.79}, "bader_charge_e": -0.66, "bader_charges_e": {"Ti1": 1.16, "I2": -0.43, "I3": -0.4, "I4": -0.43, "I5": -0.38, "Si6": -0.18}, "work_function_eV": {"clean": 4.68, "with_it": 4.84}, "d_band_centre_of_the_bonded_atoms_when_clean_eV": 1.1, "largest_move_of_a_slab_atom_Å": 0.56, "wavenumbers_cm-1": "45i 35 39 50 59 66 70 79 85 88 91 93 141 182 199 218 247 330", "structure_Å": "Ti1 0.00 0.00 0.88; I2 2.32 -1.35 2.15; I3 1.33 2.30 1.77; I4 -1.81 -1.86 1.90; I5 -2.01 1.64 3.12; Si6 -3.96 2.79 0.94; Ti(s) 0.19 -0.34 -1.84; Ti(s) -2.73 -0.99 -0.86; Ti(s) 0.09 2.76 -0.93; Si(s) -0.80 -2.58 -0.72; Si(s) 2.04 1.20 -0.81; Si(s) -1.93 1.55 0.17; Ti(s) 3.12 -1.07 -0.91; Si(s) 1.49 -2.86 -0.04; Ti(s) -2.88 3.49 -1.68; Ti(s) -5.91 2.79 -0.98; Si(s) -4.14 1.09 -0.65; Si(s) -4.56 4.93 0.18"}}, "notes_on_the_results": {"doubts": ["Si* moves an atom of the slab by 0.77 Å, so it doesn't simply lie on the face as that was cut."]}, "run_times": ["a search for a fragment's poses with the learned potential PET-MAD (77 atoms): 637 s on 16 vCPUs (AMD EPYC).", "a search for a step's saddles with the learned potential PET-MAD (78 atoms): 1,605 s on 16 vCPUs (AMD EPYC).", "rev-vdW-DF2 search for a saddle and its ends in our DFT code, with the learned potential PET-MAD choosing the steps, 2 runs (78 atoms): 552 to 2,671 s each on 16 vCPUs (AMD EPYC).", "rev-vdW-DF2 relaxation of a slab in our DFT code (72 atoms): 25 s on 16 vCPUs (AMD EPYC).", "rev-vdW-DF2 single point on a slab in our DFT code, with a search for lower electronic states, 3 runs (72 to 78 atoms): 14 to 272 s each on 16 vCPUs (AMD EPYC).", "r²SCAN+rVV10 single point on a slab in our DFT code, with a search for lower electronic states, 2 runs (72 to 78 atoms): 85 to 115 s each on 16 vCPUs (AMD EPYC).", "optB88-vdW single point on a slab in our DFT code, with a search for lower electronic states, 2 runs (72 to 78 atoms): 27 to 49 s each on 16 vCPUs (AMD EPYC).", "RPBE single point on a slab in our DFT code, with a search for lower electronic states, 2 runs (72 to 78 atoms): 19 to 49 s each on 16 vCPUs (AMD EPYC).", "searches for saddles and their ends with a learned potential, and not DFT (78 atoms): 22 s on one shared H100.", "rev-vdW-DF2 force constants of an adsorbate by finite differences in our DFT code (78 atoms): 779 s on 16 vCPUs (AMD EPYC)."]}